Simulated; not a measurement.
{"material": "P-62m TaN(10-11) on P6₃/mmc Ti₂AlC(0001)", "family": "joints between two conductors", "design": {"substrate": "Ti2AlC", "film": "TaN", "fit": 1}, "method": "One abrupt interface between two stoichiometric slabs in vacuum, at 0 K, with the film strained to the substrate. Indices are on the axes of each space group's standard setting. Each crystal was relaxed beforehand in r²SCAN+rVV10 in VASP. The learned potential PET-MAD ranked its faces and endings, and with D3 chose the arrangement, and but for magnetic metals and some other magnets set the film's thinning and inner displacements and each slab's far face, which DFT holds as they are. r²SCAN+rVV10 in our DFT code (PAW, 480 eV, dipole correction) relaxed up to 6 Å on each side of the interface, and the same atoms of each slab alone, for up to three pairs of endings. The values are those of the pair with the highest work of separation less the cost of its two cuts, which is the potential's less what the bare slabs gain in DFT.", "check_against_measurements": {"summary": "The works were compared with published values for 30 pairs. The 6 pairs of solid elements, whose values rest on estimated surface energies, were 0.27 J/m² off (root mean square), but the 24 of a metal on a carbide, nitride or boride, mostly measured as liquid drops and then raised by 28% (the median by which the solid metals' calculated surface energies exceed their liquids' measured surface tensions), were 1.3 J/m² too high on average, and their differences hardly beat predicting none (1.15 against 1.26 J/m²). The work functions of 41 faces, nearly all of elements, were 0.31 eV off, and 0.11 eV too low on average. Works between other compounds, and the distance, are unchecked. About a fifth of the library was added after this comparison: most of its magnets, ordered alloys and semimetals, every crystal of over 24 atoms, and those with Pr, Nd or a noble gas.", "properties": {"work of separation": {"bar": "missed, with an error in a change of 1.18 J/m², against a bar of 0.45 and 1.44 for predicting no change", "least_change_taken_as_resolved": "1.45 J/m²"}, "contact potential": {"bar": "missed, with an error in a change of 0.41 eV, against a bar of 0.30 and 0.82 for predicting no change", "least_change_taken_as_resolved": "0.45 eV"}}}, "warnings": ["Nothing tests how far the two crystals would react in time, or whether this interface could be grown. Other faces, endings or oxygen contents can give very different values."], "substrate": {"formula": "Ti2AlC", "space_group": "P6_3/mmc", "lattice_lengths_A": [3.052, 3.052, 13.682], "face": "(0001)", "cells_in_the_ending": 1, "outer_planes_before_relaxing": "Ti, C at 1.1 Å, Ti at 2.3 Å", "on_the_relaxed_bare_face": "each element's outermost atom lies at a depth of 0.0 Å for Ti, 1.1 Å for C and 4.6 Å for Al", "bare_work_function_eV": 4.82}, "film": {"formula": "TaN", "space_group": "P-62m", "lattice_lengths_A": [5.193, 5.193, 2.905], "face": "(10-11)", "cells_in_the_ending": 1, "outer_planes_before_relaxing": "N, Ta at 0.6 Å, TaN at 1.0 Å, Ta at 1.4 Å", "on_the_relaxed_bare_face": "each element's outermost atom lies at a depth of 0.0 Å for N and 0.5 Å for Ta", "note": "The lattice lengths are the unstrained crystal's, and the bare levels the strained film's.", "bare_work_function_eV": 3.99}, "fit": "3 cells of TaN(10-11) on 11 of Ti₂AlC(0001), with [1-210] along [1-100], in 88.7 Å² and 178 atoms; the film is strained by +4.5% and +1.8% in the plane and −1.5% along its normal", "values": {"work_of_separation_J_per_m2": 4.18, "shortest_distance_across_A": 1.91, "contact_potential_eV": -0.83}, "standard_errors": {}, "definitions": {"work_of_separation_J_per_m2": "The energy to part the interface into two relaxed slabs, with the film still strained.", "shortest_distance_across_A": "The shortest distance between an atom of the substrate and one of the film.", "contact_potential_eV": "The film's work function less the substrate's, on the bare faces that join."}, "search": ["the learned potential PET-MAD, with D3's dispersion, relaxed 32 placings of 2 pairs of endings, and has a work of separation of 4.54 J/m² for this one", "Ti₂AlC ends, before relaxing and in one cell of its face, in Ti, C at 1.1 Å, Ti at 2.3 Å", "TaN ends, before relaxing and in one cell of its face, in N, Ta at 0.6 Å, TaN at 1.0 Å, Ta at 1.4 Å"], "other_endings": [], "bonding": "shortest distance across 1.91 Å (N–Ti, the film's atom first); contacts within 1.17 times their covalent radii and 0.7 Å of both atoms' shortest: N–Ti 9.0 per nm² at 1.91–2.45 Å, Ta–Ti 13.5 per nm² at 2.72–3.41 Å", "structure": {"cell_A": [[0.0, 5.286, 0.0], [-16.786, -2.643, 0.0], [0.0, 0.0, 38.4]], "symbols": "Al Ti C Ti Al Ti C Ti Al Ti C Ti Al Ti C Ti Al Ti C Ti Al Ti C Ti Al Ti C Ti Al Ti C Ti Al Ti C Ti Al Ti C Ti Al Ti C Ti Al Ti C Ti Al Ti C Ti Al Ti C Ti Al Ti C Ti Al Ti C Ti Al Ti C Ti Al Ti C Ti Al Ti C Ti Al Ti C Ti Al Ti C Ti Al Ti C Ti N Ta Ta N Ta N N Ta Ta N Ta N N Ta Ta N Ta N N Ta Ta N Ta N N Ta Ta N Ta N N Ta Ta N Ta N N Ta Ta N Ta N N Ta Ta N Ta N N Ta Ta N Ta N N Ta Ta N Ta N N Ta Ta N Ta N N Ta Ta N Ta N N Ta Ta N Ta N N Ta Ta N Ta N N Ta Ta N Ta N", "substrate_atoms": 88, "positions_from_the_learned_potential_A": [[-15.25, 1.76, 7.07], [-13.73, 0.88, 9.3], [-15.26, -0.0, 10.46], [-15.26, 1.76, 11.61], [-13.73, 0.88, 13.86], [-15.26, 1.71, 16.12], [-15.27, -0.08, 17.24], [-13.77, 0.69, 18.45], [-12.2, 1.76, 7.07], [-10.68, 0.88, 9.3], [-12.21, -0.0, 10.46], [-12.21, 1.76, 11.61], [-10.68, 0.88, 13.86], [-12.19, 1.66, 16.19], [-12.21, -0.12, 17.32], [-10.55, 0.78, 18.54], [-13.73, -0.88, 7.07], [-12.21, -1.76, 9.3], [-13.73, 2.64, 10.46], [-13.73, -0.88, 11.61], [-12.21, -1.76, 13.86], [-13.72, -0.96, 16.13], [-13.75, 2.53, 17.27], [-12.31, -1.92, 18.48], [-9.15, 1.76, 7.07], [-7.63, 0.88, 9.3], [-9.15, -0.0, 10.46], [-9.15, 1.76, 11.61], [-7.63, 0.88, 13.86], [-9.17, 1.73, 16.13], [-9.14, -0.08, 17.27], [-7.63, 0.87, 18.34], [-10.68, -0.88, 7.07], [-9.15, 3.52, 9.3], [-10.68, 2.64, 10.46], [-10.68, -0.88, 11.61], [-9.16, 3.52, 13.86], [-10.69, -0.97, 16.21], [-10.67, 2.55, 17.35], [-9.04, 3.4, 18.48], [-6.1, 1.76, 7.07], [-4.58, 0.88, 9.3], [-6.1, -0.0, 10.46], [-6.1, 1.76, 11.61], [-4.58, 0.88, 13.86], [-6.09, 1.82, 16.09], [-6.07, 0.09, 17.2], [-4.65, 1.08, 18.54], [-7.62, -0.88, 7.07], [-6.1, 3.52, 9.3], [-7.63, 2.64, 10.46], [-7.63, -0.88, 11.61], [-6.1, 3.52, 13.86], [-7.64, -0.88, 16.09], [-7.61, 2.65, 17.2], [-6.1, 3.67, 18.32], [-3.05, 1.76, 7.07], [-1.52, 0.88, 9.3], [-3.05, -0.0, 10.46], [-3.05, 1.76, 11.61], [-1.53, 0.88, 13.86], [-3.07, 1.83, 16.11], [-3.07, 0.11, 17.26], [-1.52, 0.99, 18.32], [-4.57, 4.4, 7.07], [-3.05, 3.52, 9.3], [-4.58, 2.64, 10.46], [-4.58, 4.4, 11.61], [-3.05, 3.52, 13.86], [-4.56, 4.49, 16.1], [-4.58, 2.74, 17.26], [-3.01, 3.66, 18.39], [-16.78, -0.88, 7.07], [-15.26, -1.76, 9.3], [-16.78, 2.64, 10.46], [-16.78, -0.88, 11.61], [-15.26, -1.76, 13.86], [-16.78, -0.88, 16.08], [-0.02, 5.28, 17.21], [-15.28, -1.83, 18.41], [-1.52, 4.4, 7.07], [-16.78, 0.88, 9.3], [-1.52, 2.64, 10.46], [-1.52, 4.4, 11.61], [0.0, 3.52, 13.86], [-1.53, 4.45, 16.08], [-1.51, 2.71, 17.2], [-0.01, 3.55, 18.41], [-10.89, -1.37, 31.33], [-12.52, -0.39, 30.74], [-14.97, 2.28, 30.47], [-14.7, -1.01, 30.56], [-11.19, 2.24, 30.11], [-13.31, 1.31, 29.65], [-12.4, -1.39, 29.01], [-14.32, -0.36, 28.52], [-10.83, -0.35, 28.12], [-10.86, 1.7, 28.1], [-13.01, 2.27, 27.73], [-14.92, 1.25, 27.18], [-14.04, -1.39, 26.64], [-10.38, 2.28, 26.11], [-12.51, -0.37, 25.7], [-12.54, 1.68, 25.71], [-14.66, 2.29, 25.31], [-10.98, -1.37, 24.79], [-15.69, -1.38, 24.23], [-12.05, 2.32, 23.73], [-14.17, -0.33, 23.29], [-14.18, 1.72, 23.27], [-10.69, -0.32, 22.92], [-12.61, -1.36, 22.42], [-11.76, 1.36, 21.93], [-13.72, 2.39, 21.24], [-15.74, -0.33, 20.9], [-10.24, -0.81, 20.82], [-12.36, -0.19, 20.7], [-14.02, -1.15, 19.86], [-5.3, 1.27, 31.33], [-6.93, 2.25, 30.74], [-9.38, -0.36, 30.47], [-9.1, 1.63, 30.56], [-5.6, -0.4, 30.11], [-7.71, 3.95, 29.65], [-6.8, 1.25, 29.01], [-8.72, 2.29, 28.52], [-5.23, 2.29, 28.12], [-5.27, 4.35, 28.1], [-7.42, -0.37, 27.73], [-9.33, -1.39, 27.18], [-8.44, 1.26, 26.64], [-4.78, -0.36, 26.11], [-6.91, 2.27, 25.7], [-6.95, -0.96, 25.71], [-9.06, -0.35, 25.32], [-5.4, 1.24, 24.78], [-10.1, 1.28, 24.25], [-6.47, -0.37, 23.7], [-8.59, 2.31, 23.3], [-8.59, -0.92, 23.29], [-5.13, 2.21, 22.88], [-7.08, 1.23, 22.38], [-6.21, 3.88, 21.88], [-8.2, -0.3, 21.23], [-10.28, 2.43, 20.98], [-4.69, 1.56, 20.86], [-6.9, 2.33, 20.62], [-8.85, 1.55, 19.84], [-16.49, 1.27, 31.33], [-1.33, 4.89, 30.74], [-3.78, 2.28, 30.47], [-3.51, 4.27, 30.56], [-0.0, 2.24, 30.11], [-2.12, 1.31, 29.65], [-1.21, 3.9, 29.01], [-3.12, -0.36, 28.52], [-16.42, 2.29, 28.12], [-16.46, -0.94, 28.1], [-1.82, 2.27, 27.73], [-3.73, 1.25, 27.18], [-2.85, 3.9, 26.64], [-15.97, -0.36, 26.11], [-1.32, 4.92, 25.7], [-1.35, 1.68, 25.71], [-3.47, 2.27, 25.3], [-16.57, 1.25, 24.77], [-4.52, 3.87, 24.22], [-0.83, 2.26, 23.7], [-2.96, -0.41, 23.33], [-2.99, 1.64, 23.29], [-16.27, 2.28, 22.87], [-1.41, 3.85, 22.43], [-0.51, 1.26, 21.83], [-2.53, 2.17, 21.26], [-4.66, -0.46, 20.94], [-15.84, 1.69, 20.77], [-1.26, 4.88, 20.65], [-3.05, 3.87, 20.3]], "relaxed_positions_A": [[-15.25, 1.76, 7.07], [-13.73, 0.88, 9.3], [-15.26, -0.0, 10.46], [-15.26, 1.76, 11.61], [-13.73, 0.88, 13.86], [-15.25, 1.71, 16.13], [-15.27, -0.06, 17.25], [-13.76, 0.68, 18.46], [-12.2, 1.76, 7.07], [-10.68, 0.88, 9.3], [-12.21, -0.0, 10.46], [-12.21, 1.76, 11.61], [-10.68, 0.88, 13.86], [-12.19, 1.67, 16.2], [-12.2, -0.11, 17.31], [-10.57, 0.81, 18.53], [-13.73, -0.88, 7.07], [-12.21, -1.76, 9.3], [-13.73, 2.64, 10.46], [-13.73, -0.88, 11.61], [-12.21, -1.76, 13.86], [-13.73, -0.97, 16.13], [-13.75, 2.54, 17.31], [-12.3, -1.91, 18.5], [-9.15, 1.76, 7.07], [-7.63, 0.88, 9.3], [-9.15, -0.0, 10.46], [-9.15, 1.76, 11.61], [-7.63, 0.88, 13.86], [-9.17, 1.72, 16.13], [-9.14, -0.07, 17.31], [-7.6, 0.88, 18.37], [-10.68, -0.88, 7.07], [-9.15, 3.52, 9.3], [-10.68, 2.64, 10.46], [-10.68, -0.88, 11.61], [-9.16, 3.52, 13.86], [-10.69, -0.96, 16.21], [-10.67, 2.56, 17.36], [-9.05, 3.4, 18.5], [-6.1, 1.76, 7.07], [-4.58, 0.88, 9.3], [-6.1, -0.0, 10.46], [-6.1, 1.76, 11.61], [-4.58, 0.88, 13.86], [-6.09, 1.81, 16.08], [-6.07, 0.08, 17.22], [-4.66, 1.08, 18.53], [-7.62, -0.88, 7.07], [-6.1, 3.52, 9.3], [-7.63, 2.64, 10.46], [-7.63, -0.88, 11.61], [-6.1, 3.52, 13.86], [-7.64, -0.88, 16.1], [-7.62, 2.64, 17.21], [-6.11, 3.64, 18.34], [-3.05, 1.76, 7.07], [-1.52, 0.88, 9.3], [-3.05, -0.0, 10.46], [-3.05, 1.76, 11.61], [-1.53, 0.88, 13.86], [-3.07, 1.83, 16.11], [-3.07, 0.11, 17.27], [-1.5, 0.96, 18.32], [-4.57, 4.4, 7.07], [-3.05, 3.52, 9.3], [-4.58, 2.64, 10.46], [-4.58, 4.4, 11.61], [-3.05, 3.52, 13.86], [-4.56, 4.48, 16.11], [-4.58, 2.73, 17.26], [-3.03, 3.66, 18.41], [-16.78, -0.88, 7.07], [-15.26, -1.76, 9.3], [-16.78, 2.64, 10.46], [-16.78, -0.88, 11.61], [-15.26, -1.76, 13.86], [-16.78, -0.88, 16.09], [-0.01, 5.28, 17.2], [-15.28, -1.82, 18.42], [-1.52, 4.4, 7.07], [-16.78, 0.88, 9.3], [-1.52, 2.64, 10.46], [-1.52, 4.4, 11.61], [0.0, 3.52, 13.86], [-1.54, 4.45, 16.07], [-1.52, 2.71, 17.22], [-0.04, 3.56, 18.42], [-10.9, -1.34, 31.36], [-12.53, -0.37, 30.77], [-14.98, 2.31, 30.5], [-14.71, -0.99, 30.59], [-11.2, 2.27, 30.14], [-13.32, 1.33, 29.68], [-12.41, -1.36, 29.04], [-14.33, -0.33, 28.55], [-10.84, -0.33, 28.15], [-10.87, 1.73, 28.14], [-13.02, 2.3, 27.76], [-14.93, 1.28, 27.21], [-14.05, -1.36, 26.67], [-10.39, 2.3, 26.14], [-12.52, -0.34, 25.74], [-12.55, 1.71, 25.74], [-14.68, 2.32, 25.34], [-10.99, -1.36, 24.83], [-15.71, -1.36, 24.27], [-12.06, 2.35, 23.77], [-14.17, -0.31, 23.35], [-14.2, 1.76, 23.33], [-10.72, -0.31, 22.95], [-12.63, -1.34, 22.46], [-11.77, 1.38, 21.97], [-13.73, 2.38, 21.3], [-15.76, -0.31, 20.93], [-10.24, -0.83, 20.88], [-12.39, -0.14, 20.72], [-14.05, -1.16, 19.9], [-5.31, 1.3, 31.36], [-6.94, 2.27, 30.77], [-9.39, -0.33, 30.5], [-9.11, 1.65, 30.59], [-5.61, -0.37, 30.14], [-7.72, 3.98, 29.68], [-6.81, 1.28, 29.04], [-8.73, 2.31, 28.55], [-5.24, 2.32, 28.15], [-5.28, 4.37, 28.14], [-7.43, -0.34, 27.76], [-9.34, -1.37, 27.21], [-8.45, 1.28, 26.67], [-4.79, -0.34, 26.14], [-6.92, 2.3, 25.74], [-6.96, -0.93, 25.74], [-9.07, -0.32, 25.34], [-5.4, 1.26, 24.81], [-10.12, 1.29, 24.29], [-6.47, -0.35, 23.73], [-8.59, 2.32, 23.35], [-8.6, -0.9, 23.33], [-5.15, 2.25, 22.91], [-7.09, 1.24, 22.41], [-6.19, 3.9, 21.91], [-8.22, -0.31, 21.28], [-10.28, 2.41, 21.02], [-4.67, 1.59, 20.92], [-6.9, 2.37, 20.65], [-8.83, 1.53, 19.89], [-16.5, 1.3, 31.36], [-1.34, 4.92, 30.77], [-3.79, 2.31, 30.5], [-3.52, 4.3, 30.59], [-0.01, 2.27, 30.14], [-2.13, 1.33, 29.68], [-1.22, 3.92, 29.04], [-3.14, -0.33, 28.55], [-16.43, 2.32, 28.15], [-16.47, -0.91, 28.14], [-1.83, 2.3, 27.76], [-3.74, 1.28, 27.21], [-2.86, 3.93, 26.67], [-15.99, -0.34, 26.14], [-1.33, 4.94, 25.74], [-1.36, 1.71, 25.74], [-3.49, 2.3, 25.34], [-16.58, 1.27, 24.81], [-4.54, 3.89, 24.27], [-0.85, 2.29, 23.74], [-2.97, -0.38, 23.39], [-3.01, 1.67, 23.35], [-16.31, 2.3, 22.92], [-1.44, 3.85, 22.47], [-0.53, 1.28, 21.89], [-2.54, 2.19, 21.33], [-4.62, -0.43, 20.98], [-15.84, 1.7, 20.86], [-1.26, 4.92, 20.68], [-3.03, 3.87, 20.31]], "largest_force_eV_per_A": 0.032}, "run_times": ["structure search with the learned potential PET-MAD and D3 (178 atoms): 205 s on 16 vCPUs (Intel Xeon).", "r²SCAN+rVV10 relaxation of a slab in our DFT code, 3 runs (88 to 178 atoms): 112 to 439 s each on 16 vCPUs (AMD EPYC, Intel Xeon).", "r²SCAN+rVV10 single point of a slab in our DFT code, 3 runs (88 to 178 atoms): 73 to 685 s each on 16 vCPUs (AMD EPYC, Intel Xeon)."]}